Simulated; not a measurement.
{"material": "amorphous Zr₄₇Hf₂₉Y₁₉Ti₅ oxide", "family": "amorphous high-κ oxides", "design": {"base": "Zr", "second": "Hf", "second_percent": 29, "third": "Y", "third_percent": 19, "fourth": "Ti", "fourth_percent": 5, "nitrogen": 0}, "nominal_atomic_percent": {"Hf": 9.98, "O": 65.58, "Ti": 1.72, "Y": 6.54, "Zr": 16.18}, "method": "One cell of this glass, which learned potentials quenched from the melt and DFT then relaxed. One cell's values scatter about the glass's. Springs kept the hot anions from pairing. So fast a quench leaves more disorder than a real glass has, and the composition may really crystallise or unmix. VASP then calculated the cells in r²SCAN+rVV10 at one k-point, without spin. A cell counts as relaxed if no force is over 0.15 eV/Å. A learned potential proposes how the ions follow a strain or a field, and directions in which it slides are pinned. That can leave one cell's modulus a fifth too high. The moduli are Voigt's averages, an upper bound. Neighbours are counted within 1.32 times the cation's usual distance to its three nearest anions, and their means are over the cations. The mean bond length averages each kind of bond's median. The formation energy is from the elements' crystals and molecules, whose runs had their own cutoff and k-meshes, with no correction. The electrons' responses are plain r²SCAN's. The spectrum is of independent electrons on a finer mesh, with the empty bands raised by HSE06's shift. Tauc's line is fitted where α is 30,000 to 200,000 per cm, and no gap is given where it ends well below the cells' lowest transitions. The index is at 633 nm, from ε∞ in a finite field, with that spectrum's dispersion.", "check_against_measurements": {"summary": "Against measurements on dense films and bulk glasses of oxides and oxynitrides, this method's mean error, and its root-mean-square error in a change, were: density 1% low and 5% (45 cases); Young's modulus 18% low and 21% (29 cases); index 1% high and 3% (34 cases); dielectric constant κ 3% low and 37% (76 cases); Tauc gap 13% low and 23% (31 cases, and 1 with no value). Over amorphous materials of all sorts, they were 1% high and 2% for 50 bond lengths, and 1% high and 13% for 53 coordination numbers. No formation energy or thermal conductivity was compared.", "properties": {"density": {"bar": "met", "least_change_taken_as_resolved": "12%"}, "Young's modulus": {"bar": "missed, with an error in a change of 21% (23% among films), against a bar of 11% and 64% for predicting no change", "least_change_taken_as_resolved": "26%"}, "refractive index": {"bar": "missed, with an error in a change of 4.1% among films, against a bar of 3.5% and 19% for predicting no change", "least_change_taken_as_resolved": "7%"}, "dielectric constant κ": {"bar": "missed, with an error in a change of 37% (45% among films), against a bar of 15% and 90% for predicting no change", "least_change_taken_as_resolved": "57%"}, "Tauc gap": {"bar": "missed, with an error in a change of 23%, against a bar of 9% and 39% for predicting no change", "least_change_taken_as_resolved": "26%"}, "mean bond length": {"bar": "missed, with an error in a change of 2.7% among films, against a bar of 2% and 22% for predicting no change", "least_change_taken_as_resolved": "4%"}, "mean coordination number": {"bar": "missed, with an error in a change of 13% (15% among films), against a bar of 10% and 69% for predicting no change", "least_change_taken_as_resolved": "17%"}}}, "known_limit": "In the comparison with measurements, five of nine films with much La or Zr had a calculated κ of 1.6 to 1.8 times the measured one, though two of LaLuO₃ had a third too little. So a rise in κ that comes from adding either may not be real.", "atoms_in_the_cell": {"Hf": 10, "O": 65, "Ti": 2, "Y": 6, "Zr": 16}, "density_g_per_cm3": 6.655, "youngs_modulus_gpa": 145.72, "mean_coordination": 6.559, "mean_bond_length_angstrom": 2.152, "formation_energy_ev_per_atom": -3.725, "static_dielectric_constant": 20.401, "refractive_index": 2.147, "tauc_gap_ev": 4.782, "bulk_modulus_gpa": 139.154, "shear_modulus_gpa": 54.969, "electronic_dielectric_constant": 4.458, "hse06_gap_between_levels_at_gamma_ev": 4.462, "failures": [], "structure_from_the_learned_potential": {"cubic_cell_side_angstrom": 10.722, "positions_angstrom": {"Hf": [[5.288, 0.411, 2.699], [6.006, 0.526, 7.7], [5.818, 5.677, 5.682], [0.609, 4.124, 1.274], [9.134, 1.36, 7.155], [0.231, 0.71, 1.113], [6.011, 7.555, 1.964], [1.454, 3.994, 6.561], [5.043, 1.575, 10.63], [7.665, 9.935, 10.185]], "O": [[5.493, 7.015, 4.026], [1.989, 8.797, 8.258], [0.755, 3.224, 3.088], [4.767, 10.064, 6.548], [7.223, 1.038, 6.185], [10.593, 10.66, 8.231], [5.995, 2.119, 8.884], [2.094, 7.967, 5.758], [4.077, 9.984, 4.032], [9.066, 0.613, 0.352], [6.577, 3.882, 6.571], [4.571, 5.365, 7.443], [7.702, 3.427, 3.201], [9.509, 8.806, 10.454], [10.11, 5.703, 2.833], [1.724, 5.765, 7.727], [8.528, 7.983, 2.52], [8.591, 3.048, 8.355], [0.901, 2.411, 0.041], [9.992, 5.703, 0.242], [10.386, 7.98, 7.988], [0.24, 2.502, 7.402], [10.031, 0.28, 5.584], [8.836, 2.811, 5.613], [7.122, 2.965, 0.311], [3.766, 8.332, 1.422], [4.754, 6.108, 1.061], [6.867, 5.23, 9.971], [6.663, 8.227, 0.213], [2.398, 5.06, 5.106], [1.652, 10.443, 4.762], [1.431, 7.319, 2.489], [7.091, 5.75, 1.959], [7.611, 8.55, 8.46], [3.988, 7.489, 9.275], [0.102, 9.503, 2.065], [1.705, 5.2, 10.446], [7.395, 6.277, 7.116], [7.463, 8.966, 5.559], [5.014, 7.49, 6.501], [1.341, 10.483, 10.37], [6.27, 9.314, 3.028], [4.702, 1.69, 4.208], [7.161, 0.976, 3.49], [1.664, 0.885, 2.555], [7.95, 0.321, 8.494], [4.503, 3.637, 10.191], [5.596, 10.259, 9.495], [5.232, 4.238, 4.416], [7.859, 5.582, 4.825], [5.027, 2.592, 1.817], [10.492, 5.047, 5.953], [4.68, 1.93, 6.743], [2.618, 3.214, 8.056], [2.149, 0.395, 7.16], [3.997, 0.187, 1.174], [1.135, 7.754, 10.542], [9.485, 5.376, 8.497], [9.416, 3.377, 1.104], [2.49, 4.867, 2.073], [2.129, 2.402, 5.25], [10.088, 8.295, 5.324], [3.468, 1.096, 9.447], [6.614, 0.483, 0.957], [9.708, 1.02, 2.858]], "Ti": [[0.266, 9.219, 9.39], [8.345, 5.164, 3.156]], "Y": [[3.259, 3.571, 3.657], [3.525, 9.541, 10.083], [2.293, 9.456, 2.758], [6.127, 7.025, 9.017], [0.782, 6.477, 4.559], [8.736, 9.74, 3.868]], "Zr": [[5.72, 4.339, 0.929], [10.178, 7.621, 1.497], [1.588, 1.53, 8.793], [4.654, 3.464, 8.111], [6.635, 2.584, 4.89], [0.52, 1.494, 4.166], [8.061, 1.846, 1.783], [3.147, 7.196, 7.408], [5.511, 8.811, 5.009], [2.752, 6.534, 0.967], [3.454, 0.664, 5.613], [0.852, 9.523, 6.442], [8.581, 7.878, 6.894], [8.566, 4.182, 10.054], [8.661, 4.462, 6.769], [0.419, 6.225, 9.24]]}}, "structure_relaxed_by_dft": {"cubic_cell_side_angstrom": 10.703, "positions_angstrom": {"Hf": [[5.281, 0.364, 2.663], [5.998, 0.513, 7.696], [5.767, 5.672, 5.708], [0.787, 4.292, 1.164], [9.117, 1.364, 7.154], [0.261, 1.28, 1.05], [6.427, 7.462, 2.121], [1.427, 3.997, 6.435], [5.023, 1.653, 10.601], [7.618, 9.982, 10.227]], "O": [[5.542, 6.985, 4.029], [1.987, 8.779, 8.247], [0.982, 2.859, 2.62], [4.767, 10.051, 6.506], [7.228, 0.989, 6.176], [10.578, 0.035, 8.208], [6.011, 2.127, 8.857], [2.076, 7.969, 5.709], [4.077, 9.891, 3.964], [9.141, 0.617, 0.341], [6.507, 3.887, 6.632], [4.386, 5.337, 7.293], [7.854, 3.392, 3.262], [9.384, 8.818, 10.694], [10.178, 5.51, 2.812], [1.591, 5.819, 7.591], [8.409, 7.586, 2.668], [8.624, 3.073, 8.386], [1.076, 2.685, 10.504], [9.995, 5.651, 0.205], [10.291, 8.133, 8.159], [0.231, 2.53, 7.288], [10.024, 0.27, 5.564], [8.732, 2.82, 5.655], [7.139, 3.047, 0.382], [3.379, 8.508, 1.232], [4.936, 6.319, 1.1], [6.854, 5.25, 9.944], [6.685, 8.287, 0.333], [2.287, 5.033, 4.908], [1.68, 10.402, 4.803], [1.465, 7.008, 2.302], [7.183, 5.508, 1.928], [7.569, 8.551, 8.578], [3.855, 7.381, 9.379], [10.607, 8.933, 2.871], [1.724, 5.382, 10.302], [7.246, 6.283, 7.176], [7.437, 8.907, 5.655], [4.949, 7.501, 6.493], [1.213, 10.675, 10.379], [6.401, 9.304, 3.084], [4.631, 1.652, 4.125], [7.1, 1.026, 3.471], [1.494, 0.453, 2.418], [7.941, 0.327, 8.5], [4.506, 3.707, 10.095], [5.556, 10.222, 9.471], [5.271, 4.191, 4.41], [7.835, 5.549, 4.906], [5.021, 2.654, 1.795], [10.408, 5.014, 5.868], [4.714, 1.912, 6.672], [2.627, 3.247, 7.889], [2.186, 0.398, 7.134], [4.05, 0.289, 1.105], [0.957, 7.884, 10.55], [9.399, 5.517, 8.43], [9.617, 3.167, 0.995], [2.759, 4.756, 1.802], [2.073, 2.382, 5.112], [10.029, 8.227, 5.549], [3.468, 1.184, 9.377], [6.628, 0.531, 0.936], [9.68, 0.988, 2.845]], "Ti": [[0.089, 9.35, 9.606], [8.397, 5.123, 3.243]], "Y": [[3.321, 3.545, 3.529], [3.412, 9.641, 10.055], [2.168, 9.178, 2.915], [6.065, 7.09, 9.181], [0.696, 6.523, 4.58], [8.782, 9.628, 3.973]], "Zr": [[5.65, 4.409, 0.906], [10.188, 7.477, 1.568], [1.579, 1.597, 8.684], [4.667, 3.468, 8.024], [6.643, 2.556, 4.9], [0.58, 1.298, 4.088], [8.063, 1.842, 1.796], [3.108, 7.191, 7.389], [5.517, 8.792, 5.015], [2.926, 6.605, 0.755], [3.467, 0.646, 5.562], [0.841, 9.523, 6.553], [8.521, 7.839, 7.017], [8.567, 4.187, 10.065], [8.589, 4.493, 6.777], [0.368, 6.362, 9.142]]}}, "run_times": ["melt and quench on the learned potential PET-MAD-S 1.6 (with VASP's single points, to correct its pressure), 6 runs (99 to 101 atoms): 4,647 to 5,883 s each on 4 vCPUs (AMD EPYC, Intel Xeon).", "r²SCAN+rVV10 relaxation in VASP, 6 runs (99 to 101 atoms): 387 to 1,672 s each on 16 vCPUs (AMD EPYC).", "r²SCAN response to a field in VASP, 4 runs (99 to 101 atoms): 1,125 to 1,532 s each on 16 vCPUs (AMD EPYC, Intel Xeon).", "r²SCAN+rVV10 force constants in VASP, 4 runs (99 to 101 atoms): 576 to 1,361 s each on 16 vCPUs (AMD EPYC, Intel Xeon).", "r²SCAN+rVV10 elastic constants in VASP, 6 runs (99 to 101 atoms): 805 to 1,313 s each on 16 vCPUs (AMD EPYC, Intel Xeon).", "HSE06 levels in VASP, 4 runs (99 to 101 atoms): 236 to 423 s each on 16 vCPUs (AMD EPYC, Intel Xeon).", "r²SCAN optical spectrum in VASP, 4 runs (99 to 101 atoms): 1,085 to 1,341 s each on 16 vCPUs (AMD EPYC)."]}